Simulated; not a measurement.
{"step": "Nb(N(CH3)2)* + H* → Nb* + HN(CH3)2*", "face": "NbSi₂(10-12)", "about": "Part of a network of reactions for the thermal atomic layer deposition of NbSi2 on itself. The slab was cut from the crystal at rev-vdW-DF2's lattice (a = 4.810, c = 6.607 Å), and is 7.6 Å thick, with its lowest 52% of atoms held and Si outermost. In rev-vdW-DF2 it had the lowest surface energy, by only 1 to 3%, of 24 endings of 6 low-index faces that aren't polar, each in its smallest cell, at chemical potentials midway between those of the film's equilibria with its two neighbouring solids. In rev-vdW-DF2's tests of this slab with Cl, CO and an adatom, a finer k-mesh than the energies' moved an energy of adsorption by up to 0.006 eV (0.5%), a wider cell (where the site was the same) by 0.01 eV (1.0%), and more held layers by 0.03 eV (2.5%), where the percentages are of those energies' mean size.", "method": "Plane-wave PAW DFT in our DFT code. rev-vdW-DF2 made the structures and vibrations, from starts that learned potentials proposed, and r²SCAN+rVV10, optB88-vdW and RPBE are single points on those structures. optB88-vdW is close kin to rev-vdW-DF2, so their agreement shows little, and RPBE has no dispersion, so it binds large fragments too weakly. A star marks what is adsorbed. Each fragment is alone in its cell on a clean face, where a film that grows is crowded and rough. Energies are electronic, with no zero-point energy unless they say so. The slab is Nb27Si60, with its lowest 45 atoms held, in a cell of 1.53 nm² by 25 Å, with a dipole correction. Its k-mesh is 2×2 shifted for structures and 3×3 shifted for energies, which are extrapolated from a Gaussian smearing of 0.2 eV. Each energy had a search for lower electronic states. rev-vdW-DF2's also tested for a magnet, and the other methods have spin only where it found one. Wavenumbers are with the slab held still, so by the reduced mass the stretch of a bond to one of its atoms is too low, by up to about half where that atom is much the lighter. Reactants and products are each at their lowest found, and apart, from runs that aren't among those timed here. Atoms count as bonded within 1.22 times the sum of their covalent radii plus 0.1 Å, and hollows of different stacking aren't told apart.", "search": "The learned potential PET-MAD began 18 scans and 40 guesses with the bonds half made, and refined the lowest, which it also tried at 24 other places. Another learned potential climbed from 32 copies of the lowest tops. DFT tried 4 of the lowest paths, and a lower one may exist. Moves between sites and conformers are taken to be faster than the step. One calculator jumped between all these structures, which is the likely cause of any warning on its trajectory's energy.", "known_errors": ["Against 15 barriers of small molecules on Ru, Rh, Ir and NiAl, derived from measurements (three are those of functionals that match molecular beams, one of them RPBE), the mean absolute error was 0.41 eV (46% of the mean size) in rev-vdW-DF2, 0.50 (55%) in r²SCAN+rVV10, 0.35 (39%) in optB88-vdW and 0.16 (18%) in RPBE. On average rev-vdW-DF2 put the 7 from the gas 0.56 eV (77%) too low, the 5 splittings on the surface 0.29 eV (31%) too low and the 3 recombinations 0.28 eV (22%) too high. In rev-vdW-DF2, 29 differences between them of over 0.2 eV (0.87 on average) were 58% off, and 86% had the right sign. So rev-vdW-DF2 missed our pass mark (0.2 eV and 25%, with differences under 50% off and 85% right in sign). RPBE met it. Trends between faces are barely tested. No measured case had a halogen, a precursor or a large ligand, or was on Mo or a silicide.", "In all 26 whole reactions that were checked against tabulated enthalpies (of metal halides, carbonyls and RuO₄), all four methods put the way from the gaseous precursor to the film too far uphill, by a mean 1.6 to 1.9 eV a molecule (47% to 57% of the mean size). Their spread doesn't show this error, and how it's shared among the steps is unknown.", "A random 162 steps were searched again on PET-MAD alone, about three times as hard and from another seed. In rev-vdW-DF2 its top was over 0.1 eV lower (about 14% of a typical barrier) in 24, and that much higher in 11. Only 10 of the lower ones were converged saddles that lead to the products, and those were at most 0.5 eV lower.", "As a test of the program alone, VASP made r²SCAN+rVV10 single points on the same structures for 1099 steps of smaller fragments without spin. Its barriers differed from our DFT code's by a mean 0.004 eV (0.6% of their mean size), and by at most 0.03."], "outcome": "The top is a saddle that was converged on DFT's forces, with a negative curvature along its mode. DFT relaxations from its two sides gave the structures before and after it. Those could stop at 0.05 eV/Å, so either may be a shelf and no true minimum.", "top_above_the_reactants_eV": {"rev-vdW-DF2": 1.81, "r²SCAN+rVV10": 1.92, "optB88-vdW": 1.8, "RPBE": 1.96, "range": "0.16 eV, 9% of their mean size (0.12 eV without RPBE)"}, "reaction_energy_eV": {"rev-vdW-DF2": 0.81, "r²SCAN+rVV10": 0.66, "optB88-vdW": 0.82, "RPBE": 0.9, "range": "0.24 eV, 30% of their mean size (0.16 eV without RPBE)", "signs": "agree"}, "rates": {"about": "By transition-state theory, at kT/h over the highest in free energy of the top and the two sides, with no tunnelling, diffusion or count of equivalent paths. Where two fragments meet, a constant is per site, and is to be multiplied by both coverages. The adsorbate's atoms vibrate harmonically on a rigid slab, with imaginary modes and those under 50 cm⁻¹ raised to that, which understates the entropy of what is loosely bound.", "°C": [200, 300, 400], "forward": {"rev-vdW-DF2_zero_point_change_to_the_top_eV": -0.05, "rev-vdW-DF2_prefactor_over_the_top_at_300_°C_per_s": "2.4e+12", "log10_rate_constant_per_s": {"rev-vdW-DF2": [-6.5, -3.2, -0.8], "r²SCAN+rVV10": [-7.6, -4.1, -1.6], "optB88-vdW": [-6.4, -3.1, -0.7], "RPBE": [-8.1, -4.5, -1.9], "range": [1.7, 1.4, 1.2], "range_without_RPBE": [1.2, 1.0, 0.9]}}, "backward": {"rev-vdW-DF2_zero_point_change_to_the_top_eV": -0.24, "rev-vdW-DF2_prefactor_over_the_top_at_300_°C_per_s": "5.2e+12", "log10_rate_constant_per_s": {"rev-vdW-DF2": [4.6, 6.1, 7.1], "r²SCAN+rVV10": [1.8, 3.8, 5.2], "optB88-vdW": [4.7, 6.2, 7.2], "RPBE": [3.9, 5.5, 6.7], "range": [2.9, 2.4, 2.0], "range_without_RPBE": [2.9, 2.4, 2.0]}}}, "in_rev-vdW-DF2": {"apart": {"Nb(N(CH3)2)*": "Nb to 2 Nb and 5 Si", "H*": "H to 1 Nb and 1 Si", "Nb*": "Nb to 3 Nb and 6 Si", "HN(CH3)2*": "N to 1 Si"}, "along_the_path": {"before": {"eV_against_the_top_on_the_structures_mesh": -1.09, "parting_Nb1–N6_Å": 2.35, "forming_N6–H11_Å": 3.5, "bonded": "Nb to 2 Nb and 5 Si; N to 1 Si; H to 1 Nb and 1 Si"}, "top": {"eV_against_the_top_on_the_structures_mesh": 0.0, "parting_Nb1–N6_Å": 3.71, "forming_N6–H11_Å": 1.54, "bonded": "Nb to 2 Nb and 5 Si; N to 1 Si; H to 1 Si"}, "after": {"eV_against_the_top_on_the_structures_mesh": -0.66, "parting_Nb1–N6_Å": 3.74, "forming_N6–H11_Å": 1.04, "bonded": "Nb to 2 Nb and 5 Si; N to 1 Si"}}, "at_the_top": {"bonds_to_the_slab_Å": {"Nb1–Si(s)": [2.47, 2.54, 2.59, 2.64, 2.74], "Nb1–Nb(s)": [3.1, 3.19], "N6–Si(s)": [1.86], "H11–Si(s)": [1.69]}, "own_bonds_Å": {"C2–N6": 1.47, "N6–C7": 1.47}, "bader_charge_e": -0.16, "bader_charges_e": {"Nb1": 0.62, "C2": 0.31, "N6": -1.27, "C7": 0.31}, "work_function_eV": {"clean": 4.98, "with_it": 4.1}, "d_band_centre_of_the_bonded_atoms_when_clean_eV": 0.64, "largest_move_of_a_slab_atom_Å": 0.34, "wavenumbers_cm-1": "983i 73 80 104 123 172 185 189 215 249 257 390 490 715 893 1024 1058 1096 1133 1196 1210 1383 1410 1416 1427 1432 1450 2891 2901 2951 2960 2989 3002", "structure_Å": "Nb1 0.00 0.00 0.81; C2 -3.55 1.99 2.58; H3 -4.25 1.48 1.90; H4 -3.17 1.25 3.30; H5 -4.09 2.78 3.13; N6 -2.46 2.59 1.81; C7 -1.53 3.34 2.66; H8 -1.06 2.69 3.42; H9 -0.73 3.79 2.05; H10 -2.07 4.15 3.18; H11 -3.19 3.61 0.92; Si(s) -0.22 0.21 -1.65; Nb(s) -2.62 -0.70 -0.70; Nb(s) 0.56 2.75 -0.71; Si(s) 1.63 -1.33 -0.70; Si(s) -0.88 -2.47 0.00; Si(s) 2.31 1.01 0.02; Si(s) -1.85 1.68 0.31; Si(s) -3.24 4.66 -0.40"}}, "notes_on_the_results": {"doubts": ["Nb* moves an atom of the slab by 0.81 Å, so it doesn't simply lie on the face as that was cut."]}, "run_times": ["a search for a fragment's poses with the learned potential PET-MAD (97 atoms): 598 s on 16 vCPUs (AMD EPYC).", "a search for a step's saddles with the learned potential PET-MAD (98 atoms): 1,462 s on 16 vCPUs (AMD EPYC).", "rev-vdW-DF2 search for a saddle and its ends in our DFT code, with the learned potential PET-MAD choosing the steps, 2 runs (98 atoms): 885 to 2,053 s each on 16 vCPUs (AMD EPYC, Intel Xeon).", "rev-vdW-DF2 relaxation of a slab in our DFT code (87 atoms): 33 s on 16 vCPUs (AMD EPYC).", "rev-vdW-DF2 single point on a slab in our DFT code, with a search for lower electronic states, 3 runs (87 to 98 atoms): 16 to 611 s each on 16 vCPUs (AMD EPYC, Intel Xeon).", "r²SCAN+rVV10 single point on a slab in our DFT code, with a search for lower electronic states, 2 runs (87 to 98 atoms): 89 to 139 s each on 16 vCPUs (AMD EPYC).", "optB88-vdW single point on a slab in our DFT code, with a search for lower electronic states, 2 runs (87 to 98 atoms): 45 to 48 s each on 16 vCPUs (AMD EPYC).", "RPBE single point on a slab in our DFT code, with a search for lower electronic states, 2 runs (87 to 98 atoms): 24 to 107 s each on 16 vCPUs (AMD EPYC, Intel Xeon).", "searches for saddles and their ends with a learned potential, and not DFT (98 atoms): 8 s on one shared H100.", "rev-vdW-DF2 force constants of an adsorbate by finite differences in our DFT code, 2 runs (98 atoms): 541 to 1,112 s each on 16 vCPUs (AMD EPYC, Intel Xeon)."]}